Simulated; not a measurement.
{"formula": "K3NaCr2O8", "space_group": "P-3m1", "property": "infrared spectrum", "method": {"name": "r²SCAN, from the harmonic vibrations at Γ and the Born charges", "program": "dft", "known_error": "In our tests of r²SCAN on 200 measured infrared and Raman lines of 41 crystals, half of the frequencies were within 1.6% and nine in ten within 7%, soft ones worst, but no intensity was compared with a measurement."}, "notes": ["By symmetry, the optical modes are 5A1g + 6Eg, seen in Raman spectra alone; 6A2u + 7Eu, seen in infrared spectra alone; and A1u + A2g, seen in neither.", "Only a few kinds of bond are examined in naming a mode's motion, so it may also stretch others.", "The lines are at their harmonic, transverse frequencies. Stability away from Γ wasn't calculated. Intensities are areas, averaged over directions and for a mole of the formula as it's written. A relative one has the largest as 100, and is null where symmetry forbids the line. Brackets give the direction of the field that is absorbed. Only the main shares of the kinetic energy are given.", "The remaining notes are on the crystal's structure and ground state.", "In a chromate or an alkali metal's vanadate, the gap in r²SCAN can be too wide, as four were by 15 to 23% in our tests."], "values": {"infrared_active_lines": 13, "strongest_line_cm-1": 914, "its_intensity_km_per_mol": 2639, "total_intensity_km_per_mol": 5083, "highest_polar_longitudinal_frequency_cm-1": 1030, "lines": [{"frequency_cm-1": 35, "symmetry": "Eu (⊥ c)", "relative_intensity": 1, "raman_active": false, "kinetic_energy": "O 54%, K 44%"}, {"frequency_cm-1": 56, "symmetry": "Eg", "relative_intensity": null, "raman_active": true, "kinetic_energy": "O 69%, Cr 17%"}, {"frequency_cm-1": 84, "symmetry": "A2g", "relative_intensity": null, "raman_active": false, "kinetic_energy": "O 100%", "motion": "turns CrO₄ groups"}, {"frequency_cm-1": 100, "symmetry": "Eg", "relative_intensity": null, "raman_active": true, "kinetic_energy": "O 67%, K 19%"}, {"frequency_cm-1": 102, "symmetry": "A1u", "relative_intensity": null, "raman_active": false, "kinetic_energy": "O 100%", "motion": "turns CrO₄ groups"}, {"frequency_cm-1": 106, "symmetry": "Eu (⊥ c)", "relative_intensity": 3, "raman_active": false, "kinetic_energy": "O 51%, K 47%"}, {"frequency_cm-1": 118, "symmetry": "A1g", "relative_intensity": null, "raman_active": true, "kinetic_energy": "K 42%, Cr 31%, O 27%", "motion": "shifts CrO₄ groups"}, {"frequency_cm-1": 121, "symmetry": "Eu (⊥ c)", "relative_intensity": 11, "raman_active": false, "kinetic_energy": "K 75%, O 15%"}, {"frequency_cm-1": 129, "symmetry": "Eg", "relative_intensity": null, "raman_active": true, "kinetic_energy": "K 68%, O 20%"}, {"frequency_cm-1": 131, "symmetry": "A2u (∥ c)", "relative_intensity": 1, "raman_active": false, "kinetic_energy": "K 92%"}, {"frequency_cm-1": 167, "symmetry": "A2u (∥ c)", "relative_intensity": 5, "raman_active": false, "kinetic_energy": "K 70%"}, {"frequency_cm-1": 172, "symmetry": "A1g", "relative_intensity": null, "raman_active": true, "kinetic_energy": "K 57%, O 27%, Cr 16%"}, {"frequency_cm-1": 212, "symmetry": "Eu (⊥ c)", "relative_intensity": 9, "raman_active": false, "kinetic_energy": "Na 92%"}, {"frequency_cm-1": 232, "symmetry": "A2u (∥ c)", "relative_intensity": 7, "raman_active": false, "kinetic_energy": "Na 83%"}, {"frequency_cm-1": 354, "symmetry": "Eu (⊥ c)", "relative_intensity": 0, "raman_active": false, "kinetic_energy": "O 98%", "motion": "bends CrO₄ groups"}, {"frequency_cm-1": 358, "symmetry": "Eg", "relative_intensity": null, "raman_active": true, "kinetic_energy": "O 99%", "motion": "bends CrO₄ groups"}, {"frequency_cm-1": 400, "symmetry": "Eu (⊥ c)", "relative_intensity": 2, "raman_active": false, "kinetic_energy": "O 75%, Cr 25%", "motion": "bends CrO₄ groups"}, {"frequency_cm-1": 405, "symmetry": "Eg", "relative_intensity": null, "raman_active": true, "kinetic_energy": "O 78%, Cr 22%", "motion": "bends CrO₄ groups"}, {"frequency_cm-1": 417, "symmetry": "A2u (∥ c)", "relative_intensity": 2, "raman_active": false, "kinetic_energy": "O 76%, Cr 24%", "motion": "bends CrO₄ groups"}, {"frequency_cm-1": 417, "symmetry": "A1g", "relative_intensity": null, "raman_active": true, "kinetic_energy": "O 80%, Cr 19%", "motion": "bends CrO₄ groups"}, {"frequency_cm-1": 902, "symmetry": "Eg", "relative_intensity": null, "raman_active": true, "kinetic_energy": "O 66%, Cr 34%", "motion": "stretches Cr–O antisymmetrically"}, {"frequency_cm-1": 914, "symmetry": "Eu (⊥ c)", "relative_intensity": 100, "raman_active": false, "kinetic_energy": "O 67%, Cr 33%", "motion": "stretches Cr–O antisymmetrically"}, {"frequency_cm-1": 915, "symmetry": "A2u (∥ c)", "relative_intensity": 7, "raman_active": false, "kinetic_energy": "O 96%", "motion": "stretches Cr–O"}, {"frequency_cm-1": 921, "symmetry": "A1g", "relative_intensity": null, "raman_active": true, "kinetic_energy": "O 99%", "motion": "stretches Cr–O symmetrically"}, {"frequency_cm-1": 976, "symmetry": "A2u (∥ c)", "relative_intensity": 44, "raman_active": false, "kinetic_energy": "O 72%, Cr 28%", "motion": "stretches Cr–O antisymmetrically"}, {"frequency_cm-1": 988, "symmetry": "A1g", "relative_intensity": null, "raman_active": true, "kinetic_energy": "O 67%, Cr 33%", "motion": "stretches Cr–O antisymmetrically"}]}, "structure": {"cell": {"a": 5.814, "c": 7.478}, "sites": [["K", "1a", 0, 0, 0], ["K", "2d", "1/3", "2/3", 0.3386], ["Na", "1b", 0, 0, 0.5], ["Cr", "2d", "1/3", "2/3", 0.7762], ["O", "2d", "1/3", "2/3", 0.9928], ["O", "6i", 0.1802, 0.8198, 0.6983]], "relaxed_in": "r²SCAN", "starting_structure": "a measured one from the Crystallography Open Database"}, "ground_state": {"method": "r²SCAN", "program": "dft", "energy_above_hull_meV_per_atom": 0, "magnetic_order": "none"}, "notes_on_the_results": {"notes": ["The Born charges, as means over directions and each element's atoms, are 1.21 for K, 1.43 for Na, 2.76 for Cr and −1.32 for O. A line's dipole needn't follow from the mean Born charges, since their principal values run from −2.54 to −0.53 for O."]}, "run_times": {"this_property": ["r²SCAN DFPT Γ-point phonons, permittivity and Born charges with their ground state (14 atoms, 48 k-points, further k-points of its own for the field's response): 19 s on 16 vCPUs (AMD EPYC)."]}}